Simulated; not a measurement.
{"formula": "CaAuZnAl2", "space_group": "Imm2", "property": "Bader charges", "method": {"name": "r²SCAN, with Bader's analysis of the density", "program": "our DFT code", "known_error": "In our tests on over 100 crystals, our DFT code's and VASP's mean charges of an element differed by 0.01 e in the median, and by about 0.3 e at most, in perchlorates, where our DFT code's match a calculation with all the electrons."}, "notes": ["Sites are numbered by element in the order of the structure's list, and are given only where an element's atoms differ by 0.05 e or more.", "A Bader charge is not an oxidation state: in a salt it's usually smaller, and in an alloy it also counts how the atoms share the space.", "Our own script averages the atoms' charges, and gives any maximum of the density on a bond between two like atoms of a non-metal or metalloid to those atoms.", "Electrons between the atoms, as in an electride, count as an atom's unless the density has a maximum there.", "The values leave out spin–orbit coupling."], "structure": {"cell": {"a": 4.178, "b": 4.226, "c": 11.283}, "sites": [["Ca", "2a", 0, 0, 0], ["Au", "2a", 0, 0, 0.3931], ["Zn", "2b", 0, 0.5, 0.2493], ["Al", "2a", 0, 0, 0.6148], ["Al", "2b", 0, 0.5, 0.7573]], "relaxed_in": "r²SCAN", "starting_structure": "a calculated one from the Alexandria database"}, "values": {"mean_charges_e": {"Ca": 1.42, "Au": -2.22, "Zn": -0.36, "Al": 0.58}, "charges_of_unlike_sites_e": {"Al1": 0.31, "Al2": 0.85}, "mean_basin_volumes_Å3": {"Ca": 14.3, "Au": 33.5, "Zn": 19.4, "Al": 16.2}}, "ground_state": {"method": "r²SCAN", "program": "our DFT code", "energy_above_hull_meV_per_atom": 57, "magnetic_order": "none"}, "run_times": {"this_property": ["Our DFT code, r²SCAN single point with Bader charges (5 atoms, 864 k-points): 31 s on 4 vCPUs (Intel Xeon)."]}}